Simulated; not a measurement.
{"formula": "ZnIn6Sn", "space_group": "C2/m", "property": "electric field gradients and quadrupole couplings", "method": {"name": "r²SCAN", "program": "dft", "known_error": "In our tests on 74 crystals, 83 quadrupole couplings of various elements lay typically 10% from the measured ones, and within 25% four times in five, though small ones can be far off."}, "notes": ["The gradients are for atoms at rest. Vzz is the tensor's principal value of largest size. A coupling is the size of eQVzz/h, for the isotope's tabulated quadrupole moment Q (Stone, IAEA, INDC(NDS)-0833, 2021). A site's number counts its element's sites in the structure's order.", "Spin–orbit coupling is left out, which can move the gradients at and beside In and Sn. In our tests it moved some heavy elements' by next to nothing, and Bi's in Bi₂Se₃ by over half.", "The remaining notes are on the crystal's structure and ground state.", "r²SCAN puts grey tin, the reference for Sn, about 0.1 eV per atom too far below white tin, the metal (against the real difference in Mehl et al., arXiv:2010.07168). So a metal's formation energy can be about 0.1 eV too high for each Sn atom, as our fit to measured intermetallics also finds, with a wide scatter. That changes its energy above the hull only where elemental Sn is a competing phase."], "caution": "Some of these results are doubtful; see the notes after them.", "structure": {"cell": {"a": 7.216, "b": 10.721, "c": 6.095, "beta": 120.19}, "sites": [["Zn", "2a", 0, 0, 0], ["In", "4i", 0.4809, 0, 0.2352], ["In", "8j", 0.2328, 0.2384, 0.2441], ["Sn", "2c", 0, 0, 0.5]], "relaxed_in": "r²SCAN", "starting_structure": "a calculated one from the Alexandria database"}, "values": {"sites": {"Zn": {"Vzz_1e21_V_per_m2": -1.04, "asymmetry": 0.07, "isotope": "67Zn", "quadrupole_coupling_size_MHz": 3.07, "highest_NQR_line_MHz": 0.92}, "In1": {"Vzz_1e21_V_per_m2": -6.94, "asymmetry": 0.13, "Vzz_axis": "at 27° to its shortest bond (to In)", "isotope": "115In", "quadrupole_coupling_size_MHz": 130, "highest_NQR_line_MHz": 21.6}, "In2": {"Vzz_1e21_V_per_m2": -8.0, "asymmetry": 0.38, "Vzz_axis": "at 28° to its shortest bond (to In)", "isotope": "115In", "quadrupole_coupling_size_MHz": 149, "highest_NQR_line_MHz": 24.6}, "Sn": {"Vzz_1e21_V_per_m2": -6.05, "asymmetry": 0.48}}}, "ground_state": {"method": "r²SCAN", "program": "dft", "energy_above_hull_meV_per_atom": 82, "magnetic_order": "none"}, "notes_on_the_results": {"notes": ["By Löwdin's projections, In1's p orbital along the axis of Vzz holds 0.69 electrons, and the two across it 0.58 each on average; In2's p orbital along the axis of Vzz holds 0.69 electrons, and the two across it 0.55 each on average. These counts move charge from anions to cations, so they compare only between sites with like neighbours, and to about 0.03 electron. In our tests an imbalance of under 0.2 electron followed the gradient poorly.", "At Zn and Sn, a coarser mesh of k-points may change the gradient by up to a quarter, or by 0.04 × 10²¹ V/m² where it is small."]}, "run_times": {"this_property": ["r²SCAN single point with electric field gradients, 2 runs (8 atoms): 17 s (972 k-points) and 33 s (2,028 k-points) on 16 vCPUs (AMD EPYC).", "r²SCAN single point (8 atoms, 8×8×8 k-mesh): 16 s on 16 vCPUs (AMD EPYC).", "Together these used 18 vCPU-minutes."]}}